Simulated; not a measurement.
{"formula": "TaNbNi2B2", "space_group": "Amm2", "property": "plasma frequency and Fermi velocity", "method": {"name": "r²SCAN", "program": "The DFT code and BoltzTraP2 26.3.1", "known_error": "In our tests on 28 metals, its plasma frequencies missed the measured ones by 13% in the median and were mostly too high, most of all in the magnets Fe and FeSn, at 1.7 and 2.6 times the measured."}, "notes": ["BoltzTraP2 interpolated the bands from 1243 irreducible k-points. The sums over the Fermi surface are at 300 K, without spin–orbit coupling. The plasma frequency is Drude's, unscreened. All electrons are taken to have one mean free path λ, which isn't calculated. Correlations that make electrons heavier are left out."], "values": {"plasma_frequency_eV": 3.41, "rms_fermi_velocity_1e5_m_per_s": 3.65, "resistivity_times_mean_free_path_1e-16_ohm_m2": 16.7, "lowest_plasma_frequency_eV": 2.18, "highest_plasma_frequency_eV": 4.05, "resistivity_times_mean_free_path_along_best_axis_1e-16_ohm_m2": 11.5, "resistivity_times_mean_free_path_along_worst_axis_1e-16_ohm_m2": 37.0}, "structure": {"cell": {"a": 3.059, "b": 3.271, "c": 13.231}, "sites": [["Ta", "2a", 0, 0, 0], ["Nb", "2b", 0.5, 0, 0.1978], ["Ni", "2a", 0, 0, 0.8041], ["Ni", "2b", 0.5, 0, 0.3952], ["B", "2a", 0, 0, 0.6337], ["B", "2b", 0.5, 0, 0.5636]], "relaxed_in": "r²SCAN", "starting_structure": "a calculated one from the Open Quantum Materials Database"}, "ground_state": {"method": "r²SCAN", "program": "dft", "energy_above_hull_meV_per_atom": 29, "magnetic_order": "none"}, "notes_on_the_results": {"notes": ["The plasma frequency is 4.05 eV along b, 3.71 along a and 2.18 along c, with a root mean square of 3.41. On their own k-mesh, these sums have 0.37 states per eV and atom at the Fermi level.", "The resistivity times λ is 11.5 × 10⁻¹⁶ Ω m² along b, 15.2 along a and 37.0 along c, with a harmonic mean of 16.7."]}, "run_times": {"this_property": ["r²SCAN single point with band energies, 3 runs (6 atoms, 630 k-points): from 21 s (bands at 202 k-points) to 24 s (bands at 320 k-points) on 4 vCPUs (AMD EPYC), summing to 68 s.", "r²SCAN single point with band energies, 2 runs (6 atoms, 630 k-points): 11 s (bands at 507 k-points) and 15 s (bands at 1,243 k-points) on 16 vCPUs (AMD EPYC).", "BoltzTraP2, band interpolation and Boltzmann transport, 3 runs (6 atoms, 4 bands): from 3 s (202 irreducible k-points) to 11 s (1,243 irreducible k-points) on 4 vCPUs (AMD EPYC), summing to 19 s.", "Together these used 13 vCPU-minutes."]}}